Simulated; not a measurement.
{"series": "On fluorinated bixbyite In₂O₃(111), with 3.4 F per nm², one In atom takes one I after another", "what_changes": "their number", "about": "These values are gathered from the members' own records, and the series may have further members that aren't given here. A pair of members is compared in the methods that have both. The methods disagree on it if two put it in opposite orders, each by more than any stated margin, and it's otherwise too close to tell if one is within that margin. Signs are counted likewise. A percentage is null where the mean size is within the margin. Agreement between methods doesn't show that they're right.", "quantities": [{"quantity": "the energy to take up the last ligand from its acid, in eV", "methods_and_checks": ["A model of a step in thermal atomic layer etching. Materials and reagents are varied systematically, so this pair needn't be a known or workable etch. Each value is the energy of its equation's right side less the left, so a large positive one is a very unfavourable step. What isn't in square brackets is a gas. Each gas is the one written molecule, though some would condense or form dimers, as those of Al and Ga do strongly. Plane-wave PAW DFT, with no zero-point terms. Learned potentials proposed the structures, r²SCAN+rVV10 converged them, and any other method is a single point on those. RPBE has no dispersion term, so can put a state that dispersion binds, as it does a large adsorbed molecule, far too high. This sort missed our check against the temperatures at which chlorosilanes and TiCl₄ begin to etch fluoride powders, which tests only an order. Over 17 cases, the energy of an atom's whole removal from one flat face in r²SCAN+rVV10 put 28 of 38 like pairs (74%) in the measured order, where the mark was 75% and chance gives 50%. Those cases rest on seven slabs, and no other ligand or sort of surface was tested. With two or more ligands on the atom, one search alone can miss a far lower form. "], "members": [{"member": "1", "note": "[surface] + HI → [In with 1 I] + HF.", "r²SCAN+rVV10": -0.63, "HSE06-D3(BJ)": -0.97, "rev-vdW-DF2": -0.6, "RPBE": -0.32, "ωB97M-V": -0.66}, {"member": "2", "note": "[In with 1 I] + HI → [In with 2 I] + HF. By a learned potential, the surface with 2 I on its In atom and 2 F fewer is metastable by about 1.0 eV.", "r²SCAN+rVV10": -0.37, "HSE06-D3(BJ)": -0.75, "rev-vdW-DF2": -0.37, "RPBE": -0.08, "ωB97M-V": -0.43}, {"member": "3", "note": "[In with 2 I] + HI → [In with 3 I] + HF. By a learned potential, the surface with 2 I on its In atom and 2 F fewer is metastable by about 1.0 eV.", "r²SCAN+rVV10": -0.32, "HSE06-D3(BJ)": -0.72, "rev-vdW-DF2": -0.33, "RPBE": -0.03, "ωB97M-V": -0.39}], "agreement": {"margin": 0.03, "all methods but RPBE": {"on_each_member's_sign": {"agree": 3, "disagree": 0}, "on_each_pair's_order": {"agree": 2, "disagree": 0, "too_close_to_tell": 1}}, "all methods": {"on_each_member's_sign": {"agree": 2, "disagree": 0, "too_close_to_tell": 1}, "on_each_pair's_order": {"agree": 2, "disagree": 0, "too_close_to_tell": 1}}, "HSE06-D3(BJ) against r²SCAN+rVV10": {"on_each_member's_sign": {"agree": 3, "disagree": 0}, "on_each_pair's_order": {"agree": 2, "disagree": 0, "too_close_to_tell": 1}, "mean_difference": -0.373, "mean_absolute_difference_as_percent_of_the_mean_size": 84.8, "mean_absolute_difference_in_changes_between_members_as_percent_of_their_mean_size": 19.4}, "rev-vdW-DF2 against r²SCAN+rVV10": {"on_each_member's_sign": {"agree": 3, "disagree": 0}, "on_each_pair's_order": {"agree": 3, "disagree": 0}, "mean_difference": 0.00667, "mean_absolute_difference_as_percent_of_the_mean_size": 3.0, "mean_absolute_difference_in_changes_between_members_as_percent_of_their_mean_size": 12.9}, "ωB97M-V against r²SCAN+rVV10": {"on_each_member's_sign": {"agree": 3, "disagree": 0}, "on_each_pair's_order": {"agree": 3, "disagree": 0}, "mean_difference": -0.0533, "mean_absolute_difference_as_percent_of_the_mean_size": 12.1, "mean_absolute_difference_in_changes_between_members_as_percent_of_their_mean_size": 12.9}, "RPBE against r²SCAN+rVV10": {"on_each_member's_sign": {"agree": 2, "disagree": 0, "too_close_to_tell": 1}, "on_each_pair's_order": {"agree": 3, "disagree": 0}, "mean_difference": 0.297, "mean_absolute_difference_as_percent_of_the_mean_size": 67.4, "mean_absolute_difference_in_changes_between_members_as_percent_of_their_mean_size": 6.5}}}, {"quantity": "the energy for the atom to leave with its ligands, in eV", "methods_and_checks": ["A model of a step in thermal atomic layer etching. Materials and reagents are varied systematically, so this pair needn't be a known or workable etch. Each value is the energy of its equation's right side less the left, so a large positive one is a very unfavourable step. What isn't in square brackets is a gas. Each gas is the one written molecule, though some would condense or form dimers, as those of Al and Ga do strongly. Plane-wave PAW DFT, with no zero-point terms. Learned potentials proposed the structures, r²SCAN+rVV10 converged them, and any other method is a single point on those. RPBE has no dispersion term, so can put a state that dispersion binds, as it does a large adsorbed molecule, far too high. This sort missed our check against the temperatures at which chlorosilanes and TiCl₄ begin to etch fluoride powders, which tests only an order. Over 17 cases, the energy of an atom's whole removal from one flat face in r²SCAN+rVV10 put 28 of 38 like pairs (74%) in the measured order, where the mark was 75% and chance gives 50%. Those cases rest on seven slabs, and no other ligand or sort of surface was tested. With two or more ligands on the atom, one search alone can miss a far lower form. "], "members": [{"member": "1", "note": "[In with 1 I] → [vacancy] + InF₂I.", "r²SCAN+rVV10": 6.22, "HSE06-D3(BJ)": 5.98, "rev-vdW-DF2": 5.12, "RPBE": 3.21, "ωB97M-V": 6.28}, {"member": "2", "note": "[In with 2 I] → [vacancy] + InFI₂. By a learned potential, the surface with 2 I on its In atom and 2 F fewer is metastable by about 1.0 eV.", "r²SCAN+rVV10": 5.64, "HSE06-D3(BJ)": 5.66, "rev-vdW-DF2": 4.58, "RPBE": 2.41, "ωB97M-V": 5.75}, {"member": "3", "note": "[In with 3 I] → [vacancy] + InI₃. By a learned potential, the surface with 3 I on its In atom and 3 F fewer is metastable by about 0.6 eV.", "r²SCAN+rVV10": 5.07, "HSE06-D3(BJ)": 5.34, "rev-vdW-DF2": 4.07, "RPBE": 1.62, "ωB97M-V": 5.24}], "agreement": {"margin": 0.03, "all methods but RPBE": {"on_each_member's_sign": {"agree": 3, "disagree": 0}, "on_each_pair's_order": {"agree": 3, "disagree": 0}}, "all methods": {"on_each_member's_sign": {"agree": 3, "disagree": 0}, "on_each_pair's_order": {"agree": 3, "disagree": 0}}, "HSE06-D3(BJ) against r²SCAN+rVV10": {"on_each_member's_sign": {"agree": 3, "disagree": 0}, "on_each_pair's_order": {"agree": 3, "disagree": 0}, "mean_difference": 0.0167, "mean_absolute_difference_as_percent_of_the_mean_size": 3.1, "mean_absolute_difference_in_changes_between_members_as_percent_of_their_mean_size": 44.3}, "rev-vdW-DF2 against r²SCAN+rVV10": {"on_each_member's_sign": {"agree": 3, "disagree": 0}, "on_each_pair's_order": {"agree": 3, "disagree": 0}, "mean_difference": -1.05, "mean_absolute_difference_as_percent_of_the_mean_size": 18.7, "mean_absolute_difference_in_changes_between_members_as_percent_of_their_mean_size": 8.7}, "ωB97M-V against r²SCAN+rVV10": {"on_each_member's_sign": {"agree": 3, "disagree": 0}, "on_each_pair's_order": {"agree": 3, "disagree": 0}, "mean_difference": 0.113, "mean_absolute_difference_as_percent_of_the_mean_size": 2.0, "mean_absolute_difference_in_changes_between_members_as_percent_of_their_mean_size": 9.6}, "RPBE against r²SCAN+rVV10": {"on_each_member's_sign": {"agree": 3, "disagree": 0}, "on_each_pair's_order": {"agree": 3, "disagree": 0}, "mean_difference": -3.23, "mean_absolute_difference_as_percent_of_the_mean_size": 57.2, "mean_absolute_difference_in_changes_between_members_as_percent_of_their_mean_size": 38.3}}}, {"quantity": "the energy of the whole removal from this site, in eV", "methods_and_checks": ["A model of a step in thermal atomic layer etching. Materials and reagents are varied systematically, so this pair needn't be a known or workable etch. Each value is the energy of its equation's right side less the left, so a large positive one is a very unfavourable step. What isn't in square brackets is a gas. Each gas is the one written molecule, though some would condense or form dimers, as those of Al and Ga do strongly. Plane-wave PAW DFT, with no zero-point terms. Learned potentials proposed the structures, r²SCAN+rVV10 converged them, and any other method is a single point on those. RPBE has no dispersion term, so can put a state that dispersion binds, as it does a large adsorbed molecule, far too high. This sort missed our check against the temperatures at which chlorosilanes and TiCl₄ begin to etch fluoride powders, which tests only an order. Over 17 cases, the energy of an atom's whole removal from one flat face in r²SCAN+rVV10 put 28 of 38 like pairs (74%) in the measured order, where the mark was 75% and chance gives 50%. Those cases rest on seven slabs, and no other ligand or sort of surface was tested. With two or more ligands on the atom, one search alone can miss a far lower form. "], "members": [{"member": "1", "note": "[surface] + HI → [vacancy] + InF₂I + HF.", "r²SCAN+rVV10": 5.59, "HSE06-D3(BJ)": 5.01, "rev-vdW-DF2": 4.52, "RPBE": 2.89, "ωB97M-V": 5.62}, {"member": "2", "note": "[surface] + 2 HI → [vacancy] + InFI₂ + 2 HF.", "r²SCAN+rVV10": 4.64, "HSE06-D3(BJ)": 3.94, "rev-vdW-DF2": 3.61, "RPBE": 2.01, "ωB97M-V": 4.66}, {"member": "3", "note": "[surface] + 3 HI → [vacancy] + InI₃ + 3 HF.", "r²SCAN+rVV10": 3.76, "HSE06-D3(BJ)": 2.9, "rev-vdW-DF2": 2.77, "RPBE": 1.2, "ωB97M-V": 3.76}], "agreement": {"margin": 0.03, "all methods but RPBE": {"on_each_member's_sign": {"agree": 3, "disagree": 0}, "on_each_pair's_order": {"agree": 3, "disagree": 0}}, "all methods": {"on_each_member's_sign": {"agree": 3, "disagree": 0}, "on_each_pair's_order": {"agree": 3, "disagree": 0}}, "HSE06-D3(BJ) against r²SCAN+rVV10": {"on_each_member's_sign": {"agree": 3, "disagree": 0}, "on_each_pair's_order": {"agree": 3, "disagree": 0}, "mean_difference": -0.713, "mean_absolute_difference_as_percent_of_the_mean_size": 15.3, "mean_absolute_difference_in_changes_between_members_as_percent_of_their_mean_size": 15.3}, "rev-vdW-DF2 against r²SCAN+rVV10": {"on_each_member's_sign": {"agree": 3, "disagree": 0}, "on_each_pair's_order": {"agree": 3, "disagree": 0}, "mean_difference": -1.03, "mean_absolute_difference_as_percent_of_the_mean_size": 22.1, "mean_absolute_difference_in_changes_between_members_as_percent_of_their_mean_size": 4.4}, "ωB97M-V against r²SCAN+rVV10": {"on_each_member's_sign": {"agree": 3, "disagree": 0}, "on_each_pair's_order": {"agree": 3, "disagree": 0}, "mean_difference": 0.0167, "mean_absolute_difference_as_percent_of_the_mean_size": 0.4, "mean_absolute_difference_in_changes_between_members_as_percent_of_their_mean_size": 1.6}, "RPBE against r²SCAN+rVV10": {"on_each_member's_sign": {"agree": 3, "disagree": 0}, "on_each_pair's_order": {"agree": 3, "disagree": 0}, "mean_difference": -2.63, "mean_absolute_difference_as_percent_of_the_mean_size": 56.4, "mean_absolute_difference_in_changes_between_members_as_percent_of_their_mean_size": 7.7}}}, {"quantity": "the energy to take up the last ligand from another reagent, in eV", "methods_and_checks": ["A model of a step in thermal atomic layer etching. Materials and reagents are varied systematically, so this pair needn't be a known or workable etch. Each value is the energy of its equation's right side less the left, so a large positive one is a very unfavourable step. What isn't in square brackets is a gas. Each gas is the one written molecule, though some would condense or form dimers, as those of Al and Ga do strongly. Plane-wave PAW DFT, with no zero-point terms. Learned potentials proposed the structures, r²SCAN+rVV10 converged them, and any other method is a single point on those. RPBE has no dispersion term, so can put a state that dispersion binds, as it does a large adsorbed molecule, far too high. This sort missed our check against the temperatures at which chlorosilanes and TiCl₄ begin to etch fluoride powders, which tests only an order. Over 17 cases, the energy of an atom's whole removal from one flat face in r²SCAN+rVV10 put 28 of 38 like pairs (74%) in the measured order, where the mark was 75% and chance gives 50%. Those cases rest on seven slabs, and no other ligand or sort of surface was tested. With two or more ligands on the atom, one search alone can miss a far lower form. "], "members": [{"member": "1", "note": "[surface] + SiI₄ → [In with 1 I] + SiFI₃.", "r²SCAN+rVV10": -1.2, "HSE06-D3(BJ)": -1.34, "rev-vdW-DF2": -1.1, "RPBE": -0.8, "ωB97M-V": -1.24}, {"member": "2", "note": "[In with 1 I] + SiI₄ → [In with 2 I] + SiFI₃. By a learned potential, the surface with 2 I on its In atom and 2 F fewer is metastable by about 1.0 eV.", "r²SCAN+rVV10": -0.94, "HSE06-D3(BJ)": -1.13, "rev-vdW-DF2": -0.87, "RPBE": -0.56, "ωB97M-V": -1.0}, {"member": "3", "note": "[In with 2 I] + SiI₄ → [In with 3 I] + SiFI₃. By a learned potential, the surface with 2 I on its In atom and 2 F fewer is metastable by about 1.0 eV.", "r²SCAN+rVV10": -0.89, "HSE06-D3(BJ)": -1.1, "rev-vdW-DF2": -0.83, "RPBE": -0.51, "ωB97M-V": -0.96}], "agreement": {"margin": 0.03, "all methods but RPBE": {"on_each_member's_sign": {"agree": 3, "disagree": 0}, "on_each_pair's_order": {"agree": 2, "disagree": 0, "too_close_to_tell": 1}}, "all methods": {"on_each_member's_sign": {"agree": 3, "disagree": 0}, "on_each_pair's_order": {"agree": 2, "disagree": 0, "too_close_to_tell": 1}}, "HSE06-D3(BJ) against r²SCAN+rVV10": {"on_each_member's_sign": {"agree": 3, "disagree": 0}, "on_each_pair's_order": {"agree": 2, "disagree": 0, "too_close_to_tell": 1}, "mean_difference": -0.18, "mean_absolute_difference_as_percent_of_the_mean_size": 17.8, "mean_absolute_difference_in_changes_between_members_as_percent_of_their_mean_size": 22.6}, "rev-vdW-DF2 against r²SCAN+rVV10": {"on_each_member's_sign": {"agree": 3, "disagree": 0}, "on_each_pair's_order": {"agree": 3, "disagree": 0}, "mean_difference": 0.0767, "mean_absolute_difference_as_percent_of_the_mean_size": 7.6, "mean_absolute_difference_in_changes_between_members_as_percent_of_their_mean_size": 12.9}, "ωB97M-V against r²SCAN+rVV10": {"on_each_member's_sign": {"agree": 3, "disagree": 0}, "on_each_pair's_order": {"agree": 3, "disagree": 0}, "mean_difference": -0.0567, "mean_absolute_difference_as_percent_of_the_mean_size": 5.6, "mean_absolute_difference_in_changes_between_members_as_percent_of_their_mean_size": 9.7}, "RPBE against r²SCAN+rVV10": {"on_each_member's_sign": {"agree": 3, "disagree": 0}, "on_each_pair's_order": {"agree": 3, "disagree": 0}, "mean_difference": 0.387, "mean_absolute_difference_as_percent_of_the_mean_size": 38.3, "mean_absolute_difference_in_changes_between_members_as_percent_of_their_mean_size": 6.5}}}, {"quantity": "the energy of the whole removal from this site by that reagent, in eV", "methods_and_checks": ["A model of a step in thermal atomic layer etching. Materials and reagents are varied systematically, so this pair needn't be a known or workable etch. Each value is the energy of its equation's right side less the left, so a large positive one is a very unfavourable step. What isn't in square brackets is a gas. Each gas is the one written molecule, though some would condense or form dimers, as those of Al and Ga do strongly. Plane-wave PAW DFT, with no zero-point terms. Learned potentials proposed the structures, r²SCAN+rVV10 converged them, and any other method is a single point on those. RPBE has no dispersion term, so can put a state that dispersion binds, as it does a large adsorbed molecule, far too high. This sort missed our check against the temperatures at which chlorosilanes and TiCl₄ begin to etch fluoride powders, which tests only an order. Over 17 cases, the energy of an atom's whole removal from one flat face in r²SCAN+rVV10 put 28 of 38 like pairs (74%) in the measured order, where the mark was 75% and chance gives 50%. Those cases rest on seven slabs, and no other ligand or sort of surface was tested. With two or more ligands on the atom, one search alone can miss a far lower form. "], "members": [{"member": "1", "note": "[surface] + SiI₄ → [vacancy] + InF₂I + SiFI₃.", "r²SCAN+rVV10": 5.02, "HSE06-D3(BJ)": 4.64, "rev-vdW-DF2": 4.02, "RPBE": 2.4, "ωB97M-V": 5.04}, {"member": "2", "note": "[surface] + 2 SiI₄ → [vacancy] + InFI₂ + 2 SiFI₃.", "r²SCAN+rVV10": 3.5, "HSE06-D3(BJ)": 3.19, "rev-vdW-DF2": 2.61, "RPBE": 1.04, "ωB97M-V": 3.51}, {"member": "3", "note": "[surface] + 3 SiI₄ → [vacancy] + InI₃ + 3 SiFI₃.", "r²SCAN+rVV10": 2.04, "HSE06-D3(BJ)": 1.78, "rev-vdW-DF2": 1.27, "RPBE": -0.25, "ωB97M-V": 2.03}], "agreement": {"margin": 0.03, "all methods but RPBE": {"on_each_member's_sign": {"agree": 3, "disagree": 0}, "on_each_pair's_order": {"agree": 3, "disagree": 0}}, "all methods": {"on_each_member's_sign": {"agree": 2, "disagree": 1}, "on_each_pair's_order": {"agree": 3, "disagree": 0}}, "HSE06-D3(BJ) against r²SCAN+rVV10": {"on_each_member's_sign": {"agree": 3, "disagree": 0}, "on_each_pair's_order": {"agree": 3, "disagree": 0}, "mean_difference": -0.317, "mean_absolute_difference_as_percent_of_the_mean_size": 9.0, "mean_absolute_difference_in_changes_between_members_as_percent_of_their_mean_size": 4.0}, "rev-vdW-DF2 against r²SCAN+rVV10": {"on_each_member's_sign": {"agree": 3, "disagree": 0}, "on_each_pair's_order": {"agree": 3, "disagree": 0}, "mean_difference": -0.887, "mean_absolute_difference_as_percent_of_the_mean_size": 25.2, "mean_absolute_difference_in_changes_between_members_as_percent_of_their_mean_size": 7.7}, "ωB97M-V against r²SCAN+rVV10": {"on_each_member's_sign": {"agree": 3, "disagree": 0}, "on_each_pair's_order": {"agree": 3, "disagree": 0}, "mean_difference": 0.00667, "mean_absolute_difference_as_percent_of_the_mean_size": 0.4, "mean_absolute_difference_in_changes_between_members_as_percent_of_their_mean_size": 1.0}, "RPBE against r²SCAN+rVV10": {"on_each_member's_sign": {"agree": 2, "disagree": 1}, "on_each_pair's_order": {"agree": 3, "disagree": 0}, "mean_difference": -2.46, "mean_absolute_difference_as_percent_of_the_mean_size": 69.8, "mean_absolute_difference_in_changes_between_members_as_percent_of_their_mean_size": 11.1}}}]}